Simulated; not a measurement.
{"formula": "SrCa2Au6", "space_group": "Immm", "property": "relaxed structure and formation energy", "method": {"name": "r²SCAN", "program": "our DFT code", "known_error": "On alloys and other crystals with few anions or none in our tests, it missed measured formation enthalpies by 0.05 eV per atom and volumes by 1.5% on average. Its competing phases and elements may have used any of our builds. Put on one zero, their energies agreed within 0.13 meV per atom in nine of ten, but about one magnetic run in fifty ended in another state."}, "notes": ["A learned potential took the relaxation's first steps, and DFT finished it. No distortion of lower symmetry was looked for, except any that an order of spins or orbitals brings, so the crystal may be unstable against one.", "The values with spin–orbit coupling rest on a further run, with no atom moved. All the others leave it out. In our tests on six compounds, our DFT code and VASP differed by 0.01 eV per atom on average in the coupling's effect on the formation energy.", "The hull is built from a list of measured and predicted phases of these elements, in the same method. Most of those were relaxed by a learned potential and then loosely by DFT, which in a few left the potential's cell as it was.", "In our tests the cohesive energies of 22 transition metals missed by 0.4 eV per atom on average, and a compound carries its elements' errors in proportion.", "The states at the Fermi level are averaged over about 0.1 eV.", "A label such as Au1 counts that element's sites, in the structure's order.", "The formation energy is relative to fcc Sr (ferromagnetic in r²SCAN, unlike the real metal; the moments lower that metal by about 8 meV per Sr atom), fcc Ca and fcc Au.", "Our list of phases has no other structure of this formula, so none was compared."], "caution": "Some of these results are doubtful; see the notes after them.", "structure": {"cell": {"a": 3.809, "b": 7.771, "c": 14.403}, "sites": [["Sr", "2a", 0, 0, 0], ["Ca", "4j", 0.5, 0, 0.3599], ["Au", "4h", 0, 0.1784, 0.5], ["Au", "8l", 0, 0.3102, 0.3215]], "relaxed_in": "r²SCAN", "before_relaxation": {"source": "a calculated one from the Alexandria database", "space_group": "Immm", "cell": {"a": 3.794, "b": 7.9, "c": 14.574}, "sites": [["Sr", "2a", 0, 0, 0], ["Ca", "4j", 0.5, 0, 0.3596], ["Au", "4h", 0, 0.1775, 0.5], ["Au", "8l", 0, 0.3121, 0.322]]}}, "values": {"formation_energy_eV_per_atom": -0.705, "energy_above_hull_meV_per_atom": 68, "cohesive_energy_eV_per_atom": 3.65, "band_gap_eV": 0.0, "states_at_fermi_level_per_eV_per_atom": 0.29, "unenhanced_sommerfeld_coefficient_mJ_per_K2_per_mol_of_atoms": 0.69, "density_g_per_cm3": 10.51, "volume_Å3_per_atom": 23.69, "magnetic_order": "none", "formation_energy_with_spin_orbit_eV_per_atom": -0.692, "band_gap_with_spin_orbit_eV": 0.0, "states_at_fermi_level_with_spin_orbit_per_eV_per_atom": 0.31, "dimensions_of_bonding": 3, "is_polar": false, "nearest_neighbours_Å": {"Au–Au": 2.77, "Ca–Au": 3.0, "Sr–Au": 3.14}, "neighbours": {"Sr": "12 Au (4 at 3.14 and 8 at 3.52 Å) and 2 Sr at 3.81 Å", "Ca": "10 Au (2 at 3.00, 4 at 3.10 and 4 at 3.12 Å)", "Au1": "3 Au at 2.77 Å, 4 Ca at 3.10 Å and 2 Sr at 3.14 Å", "Au2": "4 Au (1 at 2.77, 1 at 2.95 and 2 at 2.96 Å), 3 Ca (1 at 3.00 and 2 at 3.12 Å) and 2 Sr at 3.52 Å"}, "shortest_distances_of_other_pairs_Å": {"Ca–Ca": 3.81}, "lowest_mixture_of_other_formulas": [{"formula": "CaAu2", "space_group": "Imma", "share_of_atoms": 0.667, "formation_energy_eV_per_atom": -0.763, "structure_is_from": "the Materials Project"}, {"formula": "SrAu2", "space_group": "Imma", "share_of_atoms": 0.333, "formation_energy_eV_per_atom": -0.793, "structure_is_from": "the Materials Project"}], "energy_above_that_mixture_meV_per_atom": 68}, "notes_on_the_results": {"notes": ["In a separate calculation of its elastic constants at 0 K, a strain lowered the structure's energy, so it came out mechanically unstable. These values are for it undistorted.", "No lower state came from starting with parallel spins.", "Its electrons could fill whole bands, but these overlap the next by at least 1.47 eV."]}, "run_times": {"relaxation_and_ground_state": ["The learned potential PET-MAD, first guess at the structure, which DFT may not use (9 atoms): 11 s on 4 vCPUs (Intel Xeon).", "Our DFT code, r²SCAN single point, 5 runs (9 atoms): from 11 s (160 k-points, light settings) to 31 s (540 k-points) on 4 vCPUs (AMD EPYC), summing to 96 s.", "Our DFT code, r²SCAN relaxation, 2 runs (9 atoms, 5 steps): 10 s (192 k-points) and 19 s (540 k-points) on 16 vCPUs (AMD EPYC).", "Our DFT code, r²SCAN single point with band energies (9 atoms, 225 k-points, bands at 193 k-points): 19 s on 16 vCPUs (AMD EPYC).", "Our DFT code, r²SCAN single point with density of states (9 atoms, 80 k-points, 640-point k-mesh for the density of states): 31 s on 4 vCPUs (AMD EPYC).", "Our DFT code, r²SCAN+SOC single point with density of states (9 atoms, 80 k-points, 640-point k-mesh for the density of states): 35 s on 16 vCPUs (AMD EPYC).", "Together these used 31 vCPU-minutes."]}}